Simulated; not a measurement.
{"material": "amorphous SiO₂/largely crystalline HfO₂ with an oxide layer of 50% Mg and 50% Sc, at 10.9×10¹⁴ cations/cm²", "family": "thinner and thicker dipole layers between amorphous silica and largely crystalline hafnia", "design": {"dopant": "Sc", "codopant": "Mg", "share": 50, "cations": 12}, "added_cations_1e14_per_cm2": {"Mg": 5.44, "Sc": 5.44}, "method": "Learned potentials made this structure. NEP89 quenched the two films, and PET-MAD relaxed them, and then, with every mass set to 25 u, melted the middle of the stack at 5000 K, held it at 3200 K for 4.5 ps, cooled it to 1400 K in 9 ps and then to 100 K, and relaxed it. r²SCAN at 500 eV (PAW, Γ point, dipole correction) then relaxed it for up to 12 steps, towards 0.12 eV/Å. Atoms tagged 0 stayed where the potentials put them, and those tagged 2 moved as one body. The undoped stacks' and crystalline oxides' values were calculated beforehand in the DFT code, with the same PAW files. A threshold shift is the vacuum step of a blank, which is the same stack with a layer of HfO₂, less this stack's. The blank's layer has as many cations as this one. What HSE06 adds to the blank is taken from a blank with eight. No cell was tested for whether bonds still join the silica to the hafnia.", "check_against_measurements": "At this dose the method failed its check. With La, Al and Y, mean shifts from the blank were 0.37 V off, where predicting no shift gives 0.29, though the three came out in the measured order. From the stack with no layer, which wasn't the check's zero, they were 0.20 V off. The measured values were interpolated or scaled from other doses, and the other elements and quantities are unchecked at this one. Measured with Mg alone, in other stacks: −0.2 V (Ritzenthaler et al., ICICDT 2015) and −0.5 V (Sato et al., VLSI Symposium 2008), both at unknown doses. Measured with Sc alone, in other stacks: −0.05 V for a whole film of its oxide, with fixed charge taken out (Adachi et al., ECS Transactions 11(4), 157, 2007).", "limits": "There is no silicon channel, gate metal or fixed charge, and the layer was put at the interface by hand. The potentials have no explicit long-range electrostatics. PET-MAD's energies favour large dipoles more than r²SCAN's do, so it probably exaggerates differences between layers. The slab's free faces can set its gap. The melt's height is fixed by an assumed volume for each oxide, which the added thickness mostly repeats.", "note": "This is one small glass. Its step scatters from glass to glass by 0.6 to 1.2 V, depending on the layer, so only the mean of many is a prediction. A state's shares are as the DFT code divides it among the atoms, and another division would give other shares.", "zero_of_the_shifts": "The blank only adds HfO₂ to HfO₂, which should shift nothing, yet its vacuum step lies 0.41 ± 0.05 V from that of the stack with no layer, for an unknown cause. So the zero of these shifts is unsure by about that much, and those from the blank were mostly more negative than the measured ones.", "threshold_shift_of_all_cells_V": {"mean": -0.558, "standard_error": 0.078, "cells": 127, "mean_from_the_stack_with_no_layer": -0.146}, "r2SCAN": {"vacuum_step_hafnia_less_silica_eV": -0.963, "slab_gap_eV": 4.34, "highest_filled_state_shares": {"O": 0.96, "Si": 0.0, "Hf": 0.04, "Mg": 0.0, "Sc": 0.0}, "lowest_empty_state_shares": {"O": 0.45, "Si": 0.03, "Hf": 0.13, "Mg": 0.04, "Sc": 0.35}, "threshold_shift_V": -1.583, "largest_force_left_eV_per_angstrom": 0.046, "dopants": {"Mg": {"effective_coordination_number": 4.23, "oxygen_bond_angstrom": 2.022, "share_of_its_oxygens_on_Si": 0.36, "share_of_its_oxygens_on_Hf": 0.64}, "Sc": {"effective_coordination_number": 4.65, "oxygen_bond_angstrom": 2.063, "share_of_its_oxygens_on_Si": 0.42, "share_of_its_oxygens_on_Hf": 0.69}}, "Si_O_Si_bridges": 40, "oxygens_on_one_Si": 16, "O_O_bonds": 0}, "structure_from_the_learned_potentials": {"cell_angstrom": [10.5, 10.5, 29.0], "elements": "O O Si O O O O Si Si O O Si O O O Si O O Si Si Si O O Si O O O Si O O Si Si O O O O O Si Si O O O Si Si O O Si O O Si O O O O O O O O O Si O Si Si O O O O Si Si O O Si Hf O O O Hf Hf O O O Hf O Hf O Hf Hf O O Hf Hf O O O O Hf O O O O Hf Hf O Hf Hf O O O O O O O O O Hf Hf Hf Hf O O O O O Hf O O Hf O O O O Hf O O O Hf Hf O O O Hf O O O O O Mg Sc Mg O O O Mg O Mg Mg O Sc Sc Sc O Mg O O O O O O Sc O Sc", "tags": "100010111010110001101101111100110011101101010001000101011110010100001000112212121111212222222122211212122112112211121222122111111112122211221221111111111111111111111111111", "positions_angstrom": [[10.026, 2.652, 10.505], [0.514, 7.755, 7.853], [7.578, 5.099, 5.891], [5.448, 2.96, 7.245], [3.026, 10.485, 18.148], [6.96, 9.418, 5.674], [7.774, 0.423, 18.258], [8.414, 2.697, 10.881], [2.93, 0.348, 9.378], [1.35, 4.02, 5.307], [2.588, 9.72, 12.262], [0.034, 3.964, 6.291], [1.602, 0.952, 10.112], [0.696, 6.217, 11.772], [3.249, 5.728, 5.537], [6.077, 6.374, 8.145], [7.47, 6.648, 5.317], [9.818, 6.43, 9.59], [0.682, 1.715, 11.192], [3.808, 7.034, 6.301], [5.974, 4.535, 10.374], [7.386, 3.729, 10.151], [5.039, 7.69, 5.472], [0.074, 0.618, 13.934], [3.661, 3.336, 13.71], [10.385, 0.682, 12.256], [7.852, 1.188, 10.474], [8.3, 4.608, 16.708], [6.71, 7.757, 7.578], [0.316, 5.029, 7.483], [7.946, 0.24, 9.065], [3.693, 8.903, 11.407], [4.504, 6.445, 7.675], [2.979, 3.756, 7.378], [8.402, 2.968, 12.456], [4.002, 10.006, 10.255], [8.643, 6.204, 12.067], [4.164, 3.02, 8.202], [9.818, 6.904, 11.149], [6.238, 3.27, 14.309], [4.05, 3.232, 5.054], [1.849, 5.862, 9.414], [5.555, 2.891, 5.639], [2.346, 3.818, 12.89], [9.461, 0.794, 8.485], [3.743, 1.508, 8.611], [9.966, 0.881, 6.956], [8.005, 9.306, 9.705], [0.534, 10.145, 6.643], [2.902, 4.169, 5.787], [2.411, 9.718, 8.382], [6.176, 6.089, 9.742], [6.595, 4.036, 5.127], [5.758, 4.994, 11.91], [0.008, 2.388, 6.679], [9.895, 6.922, 14.731], [9.13, 4.248, 15.354], [2.503, 8.124, 14.258], [3.03, 7.491, 10.946], [0.559, 6.25, 8.494], [9.084, 4.483, 5.725], [2.674, 9.657, 13.877], [1.488, 8.949, 7.297], [4.742, 3.821, 9.551], [8.576, 0.774, 6.145], [6.12, 1.372, 5.464], [6.996, 5.216, 7.426], [7.029, 0.372, 6.4], [2.142, 6.151, 10.996], [2.605, 8.134, 6.411], [6.599, 0.377, 8.024], [6.583, 7.89, 5.954], [7.838, 2.157, 14.218], [9.124, 8.433, 17.56], [6.578, 5.48, 23.938], [1.659, 0.232, 22.132], [5.109, 5.318, 17.492], [2.77, 8.979, 22.414], [6.995, 9.25, 15.916], [9.435, 3.731, 21.933], [6.432, 6.853, 18.232], [1.902, 5.457, 18.688], [1.568, 0.242, 14.376], [3.186, 2.031, 17.825], [4.135, 1.982, 23.902], [1.55, 9.073, 18.607], [0.183, 0.229, 23.519], [4.189, 0.233, 21.938], [9.384, 1.982, 23.893], [2.772, 1.982, 22.422], [8.02, 5.48, 22.41], [9.382, 5.485, 23.889], [6.579, 8.975, 23.938], [4.858, 2.033, 16.573], [1.326, 1.98, 23.946], [5.434, 0.226, 23.523], [4.186, 3.729, 21.938], [3.096, 1.986, 20.027], [1.149, 4.362, 13.864], [6.905, 3.728, 22.131], [8.199, 7.205, 18.994], [5.433, 7.227, 23.516], [1.716, 2.577, 12.068], [5.433, 3.728, 23.524], [8.021, 1.979, 22.416], [8.292, 5.536, 20.19], [0.754, 7.152, 18.853], [1.656, 3.73, 22.132], [8.181, 8.852, 20.23], [2.762, 8.929, 20.264], [9.433, 7.229, 21.927], [6.906, 0.228, 22.128], [8.452, 3.443, 17.892], [7.509, 8.781, 12.878], [6.636, 2.194, 17.8], [0.181, 3.73, 23.521], [5.866, 9.049, 14.233], [2.77, 5.482, 22.416], [1.325, 5.482, 23.94], [9.437, 0.234, 21.931], [6.75, 4.785, 16.367], [4.184, 7.227, 21.932], [6.578, 1.976, 23.942], [4.221, 0.01, 19.854], [8.408, 2.044, 20.278], [3.117, 5.517, 20.309], [8.969, 0.134, 19.79], [5.404, 1.339, 19.055], [1.69, 2.306, 16.664], [1.199, 5.469, 16.648], [9.53, 10.023, 14.532], [0.181, 7.229, 23.513], [5.255, 8.958, 19.305], [1.652, 7.23, 22.121], [4.136, 8.978, 23.888], [8.02, 8.979, 22.408], [9.245, 3.842, 19.787], [3.612, 6.768, 18.021], [6.904, 7.229, 22.121], [1.327, 8.977, 23.938], [10.453, 7.11, 16.592], [9.385, 8.98, 23.884], [4.134, 5.482, 23.894], [0.193, 10.434, 18.942], [6.094, 6.831, 13.885], [5.857, 3.913, 18.758], [9.259, 8.291, 13.582], [5.28, 4.977, 14.015], [4.249, 3.689, 20.005], [4.731, 8.292, 15.835], [9.898, 8.425, 11.657], [3.41, 4.074, 18.106], [5.749, 8.614, 17.434], [5.047, 8.542, 12.193], [8.522, 9.813, 11.471], [9.848, 5.319, 13.548], [7.745, 1.622, 16.131], [8.517, 10.199, 16.475], [4.811, 1.794, 14.537], [0.651, 3.57, 15.653], [2.864, 4.965, 11.835], [4.128, 7.38, 19.931], [1.489, 8.424, 16.7], [8.986, 5.868, 17.497], [4.115, 10.345, 14.283], [0.563, 4.096, 19.262], [6.504, 0.699, 13.868], [4.214, 5.463, 15.661], [3.142, 7.228, 15.904], [10.086, 2.023, 14.541], [6.632, 7.054, 12.04]]}, "structure_after_r2SCAN": {"cell_angstrom": [10.5, 10.5, 29.0], "elements": "O O Si O O O O Si Si O O Si O O O Si O O Si Si Si O O Si O O O Si O O Si Si O O O O O Si Si O O O Si Si O O Si O O Si O O O O O O O O O Si O Si Si O O O O Si Si O O Si Hf O O O Hf Hf O O O Hf O Hf O Hf Hf O O Hf Hf O O O O Hf O O O O Hf Hf O Hf Hf O O O O O O O O O Hf Hf Hf Hf O O O O O Hf O O Hf O O O O Hf O O O Hf Hf O O O Hf O O O O O Mg Sc Mg O O O Mg O Mg Mg O Sc Sc Sc O Mg O O O O O O Sc O Sc", "tags": "100010111010110001101101111100110011101101010001000101011110010100001000112212121111212222222122211212122112112211121222122111111112122211221221111111111111111111111111111", "positions_angstrom": [[10.026, 2.654, 10.453], [0.514, 7.755, 7.853], [7.578, 5.099, 5.891], [5.448, 2.96, 7.245], [3.039, 10.371, 18.09], [6.96, 9.418, 5.674], [7.827, 0.341, 18.187], [8.421, 2.68, 10.844], [2.938, 0.345, 9.374], [1.35, 4.02, 5.307], [2.587, 9.641, 12.219], [0.034, 3.964, 6.291], [1.603, 0.947, 10.081], [0.763, 6.252, 11.74], [3.249, 5.728, 5.537], [6.077, 6.374, 8.145], [7.47, 6.648, 5.317], [9.827, 6.409, 9.59], [0.683, 1.723, 11.146], [3.808, 7.034, 6.301], [5.997, 4.504, 10.35], [7.407, 3.709, 10.088], [5.039, 7.69, 5.472], [0.083, 0.588, 13.871], [3.692, 3.286, 13.625], [10.407, 0.681, 12.201], [7.849, 1.171, 10.458], [8.328, 4.52, 16.668], [6.71, 7.757, 7.578], [0.316, 5.029, 7.483], [7.951, 0.226, 9.055], [3.725, 8.877, 11.36], [4.504, 6.445, 7.675], [2.979, 3.756, 7.378], [8.403, 2.936, 12.417], [4.028, 10.02, 10.245], [8.704, 6.164, 12.068], [4.164, 3.02, 8.202], [9.857, 6.887, 11.145], [6.272, 3.131, 14.242], [4.05, 3.232, 5.054], [1.862, 5.844, 9.377], [5.555, 2.891, 5.639], [2.383, 3.816, 12.83], [9.461, 0.794, 8.485], [3.743, 1.508, 8.611], [9.966, 0.881, 6.956], [8.002, 9.286, 9.675], [0.534, 10.145, 6.643], [2.902, 4.169, 5.787], [2.411, 9.718, 8.382], [6.183, 6.071, 9.738], [6.595, 4.036, 5.127], [5.81, 4.919, 11.893], [0.008, 2.388, 6.679], [9.913, 6.902, 14.716], [9.207, 4.222, 15.337], [2.52, 8.007, 14.189], [3.09, 7.477, 10.835], [0.559, 6.25, 8.494], [9.084, 4.483, 5.725], [2.663, 9.548, 13.833], [1.488, 8.949, 7.297], [4.746, 3.812, 9.546], [8.576, 0.774, 6.145], [6.12, 1.372, 5.464], [6.996, 5.216, 7.426], [7.029, 0.372, 6.4], [2.19, 6.153, 10.946], [2.605, 8.134, 6.411], [6.599, 0.377, 8.024], [6.583, 7.89, 5.954], [7.846, 1.996, 14.125], [9.128, 8.337, 17.524], [6.627, 5.344, 23.883], [1.708, 0.096, 22.077], [5.122, 5.197, 17.431], [2.819, 8.843, 22.359], [6.989, 9.169, 15.873], [9.485, 3.594, 21.878], [6.443, 6.725, 18.188], [1.921, 5.336, 18.634], [1.536, 0.108, 14.338], [3.239, 1.911, 17.742], [4.185, 1.846, 23.847], [1.583, 8.972, 18.558], [0.233, 0.093, 23.464], [4.238, 0.097, 21.883], [9.434, 1.846, 23.838], [2.822, 1.846, 22.368], [8.069, 5.343, 22.355], [9.432, 5.349, 23.834], [6.628, 8.839, 23.883], [4.879, 1.953, 16.456], [1.376, 1.844, 23.891], [5.484, 0.09, 23.468], [4.236, 3.593, 21.884], [3.154, 1.858, 19.973], [1.211, 4.361, 13.825], [6.954, 3.592, 22.076], [8.199, 7.08, 18.967], [5.482, 7.091, 23.461], [1.719, 2.601, 12.0], [5.483, 3.592, 23.469], [8.071, 1.843, 22.361], [8.306, 5.405, 20.141], [0.792, 7.042, 18.793], [1.705, 3.594, 22.078], [8.201, 8.735, 20.181], [2.795, 8.8, 20.206], [9.483, 7.093, 21.872], [6.955, 0.092, 22.074], [8.465, 3.338, 17.827], [7.506, 8.68, 12.851], [6.655, 2.077, 17.696], [0.23, 3.594, 23.466], [5.843, 8.94, 14.202], [2.819, 5.346, 22.361], [1.375, 5.346, 23.885], [9.487, 0.098, 21.876], [6.78, 4.686, 16.289], [4.233, 7.091, 21.877], [6.628, 1.84, 23.887], [4.243, -0.109, 19.795], [8.431, 1.912, 20.227], [3.151, 5.386, 20.248], [8.99, 0.007, 19.735], [5.394, 1.171, 18.877], [1.748, 2.21, 16.576], [1.246, 5.387, 16.593], [9.451, 10.046, 14.418], [0.23, 7.093, 23.458], [5.282, 8.838, 19.253], [1.702, 7.094, 22.066], [4.185, 8.842, 23.834], [8.069, 8.843, 22.353], [9.25, 3.71, 19.738], [3.636, 6.644, 17.96], [6.953, 7.093, 22.066], [1.377, 8.841, 23.883], [10.47, 7.019, 16.579], [9.434, 8.844, 23.829], [4.183, 5.346, 23.839], [0.223, 10.315, 18.918], [6.091, 6.752, 13.852], [5.883, 3.777, 18.685], [9.267, 8.251, 13.557], [5.346, 4.872, 14.004], [4.264, 3.584, 19.949], [4.718, 8.18, 15.798], [9.894, 8.414, 11.632], [3.431, 3.95, 18.049], [5.762, 8.49, 17.38], [5.066, 8.488, 12.15], [8.475, 9.757, 11.456], [9.88, 5.287, 13.562], [7.774, 1.518, 16.041], [8.533, 10.092, 16.426], [4.814, 1.701, 14.432], [0.709, 3.508, 15.603], [2.912, 4.968, 11.786], [4.167, 7.252, 19.873], [1.501, 8.329, 16.649], [9.0, 5.776, 17.477], [4.098, 10.239, 14.25], [0.557, 4.0, 19.198], [6.491, 0.579, 13.776], [4.236, 5.345, 15.603], [3.135, 7.1, 15.848], [10.138, 1.998, 14.487], [6.656, 6.984, 12.018]]}, "run_times": ["melt and quench of 2 cells with the learned potential PET-MAD, 64 runs (171 atoms): 2,186 to 6,576 s each on 4 vCPUs (AMD EPYC, Intel Xeon).", "r²SCAN relaxation, 127 runs (171 atoms): 106 to 808 s each on 16 vCPUs (AMD EPYC, Intel Xeon).", "HSE06 single point, 4 runs (171 atoms): 643 to 748 s each on 16 vCPUs (AMD EPYC)."]}